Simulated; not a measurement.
{"formula": "SrNiZn2Ga", "space_group": "Imm2", "property": "electric field gradients and quadrupole couplings", "method": {"name": "r²SCAN", "program": "our DFT code", "known_error": "In our tests on 74 crystals, 83 quadrupole couplings of various elements lay typically 10% from the measured ones, and within 25% four times in five, though small ones can be far off."}, "notes": ["The gradients are for atoms at rest. Vzz is the tensor's principal value of largest size. A coupling is the size of eQVzz/h, for the isotope's tabulated quadrupole moment Q (Stone, IAEA, INDC(NDS)-0833, 2021). A site's number counts its element's sites in the structure's order.", "The gradient at Ni is less sure than the known error says. In our repeats of gradients over 0.3 × 10²¹ V/m² that passed our other checks, our DFT code's and VASP's sizes differed by over a quarter at 17 of 48 sites of Ni and 12 of 44 of Ir, against 4% of all others."], "caution": "Some of these results are doubtful; see the notes after them.", "values": {"sites": {"Sr": {"Vzz_1e21_V_per_m2": -1.72, "asymmetry": 0.72, "isotope": "87Sr", "quadrupole_coupling_size_MHz": 12.7, "highest_NQR_line_MHz": 2.03}, "Ni": {"Vzz_1e21_V_per_m2": 1.05, "asymmetry": 0.89, "isotope": "61Ni", "quadrupole_coupling_size_MHz": 4.11, "highest_NQR_line_MHz": 2.31}, "Zn1": {"Vzz_1e21_V_per_m2": -0.78, "asymmetry": 0.95, "isotope": "67Zn", "quadrupole_coupling_size_MHz": 2.31, "highest_NQR_line_MHz": 0.615}, "Zn2": {"Vzz_1e21_V_per_m2": -1.04, "asymmetry": 0.89, "isotope": "67Zn", "quadrupole_coupling_size_MHz": 3.07, "highest_NQR_line_MHz": 0.827}, "Ga": {"Vzz_1e21_V_per_m2": 3.95, "asymmetry": 0.43, "Vzz_axis": "along c (towards a neighbouring Zn)", "isotope": "69Ga", "quadrupole_coupling_size_MHz": 16.4, "highest_NQR_line_MHz": 8.42}}}, "structure": {"cell": {"a": 4.297, "b": 4.323, "c": 10.2}, "sites": [["Sr", "2a", 0, 0, 0], ["Ni", "2b", 0, 0.5, 0.2449], ["Zn", "2a", 0, 0, 0.3677], ["Zn", "2b", 0, 0.5, 0.7506], ["Ga", "2a", 0, 0, 0.6331]], "relaxed_in": "r²SCAN", "starting_structure": "a calculated one from the Alexandria database"}, "ground_state": {"method": "r²SCAN", "program": "our DFT code", "energy_above_hull_meV_per_atom": 104, "magnetic_order": "none"}, "notes_on_the_results": {"notes": ["By Löwdin's projections, Ga's p orbital along the axis of Vzz holds 0.97 electrons, and the two across it 0.99 each on average. These counts move charge from anions to cations, so they compare only between sites with like neighbours, and to about 0.03 electron. In our tests an imbalance of under 0.2 electron followed the gradient poorly.", "At Sr, Ni, Zn1 and Zn2, a coarser mesh of k-points may change the gradient by up to a quarter, or by 0.04 × 10²¹ V/m² where it is small.", "Where the asymmetry is near 1, Vzz's sign and axis say little."]}, "run_times": {"this_property": ["Our DFT code, r²SCAN single point with electric field gradients (5 atoms, 4,320 k-points): 46 s on 16 vCPUs (Intel Xeon).", "Our DFT code, r²SCAN single point with electric field gradients (5 atoms, 2,025 k-points): 90 s on 4 vCPUs (Intel Xeon).", "Our DFT code, r²SCAN single point (5 atoms, 960 k-points): 72 s on 4 vCPUs (Intel Xeon).", "Together these used 23 vCPU-minutes."]}}